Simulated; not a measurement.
{"title": "Zn dissolved in TiSi", "series": ["Guests in TiSi, between the sites", "Guests in TiSi, on the Si site", "Guests in TiSi, on the Ti site", "Zn in silicides, between the sites", "Zn in silicides, on a metal's site", "Zn in silicides, on a non-metal's site"], "method": "Plane-wave PAW DFT in our DFT code, in a neutral periodic cell of the ideal crystal, of fixed size, at 0 K, with no zero-point energy or spin–orbit coupling. The learned potential PET-MAD-S 1.6 proposed starting structures, and gives none of the values. r²SCAN relaxed them with quicker settings: a 2×2×2 k-mesh, a smearing of 0.2 eV, coarser grids, larger cores for a host's late metals, and plane waves that fade out around 390 eV. r²SCAN's energies are single points at those structures, on a 6×6×5 mesh (interpolated from a coarser one) with that cutoff at 390 eV and a search for lower electronic and magnetic states, and are extrapolated from a smearing of 0.1 eV to none. PBEsol, RPBE and optB86b-vdW gave single points on the coarse mesh, with spin only where r²SCAN has moments and with those structures stretched to each one's own lattice, and take r²SCAN's correction for the mesh.", "definitions": "A solution energy is that of putting one guest atom in the crystal, and is positive where that costs energy. The guest comes from hexagonal close-packed Zn. A removed host atom goes to a reservoir at either of two limits. Each is where the host meets that pure element (hexagonal close-packed Ti; diamond-cubic Si) or, if that comes first, where the other element's vacancies cost nothing. Each method has its own limits, which are named as in r²SCAN. These are outer bounds, which ignore antisites, the host's other compounds and any that the guest would form. A relaxation volume is by how much the defect would swell the crystal at a fixed shape (which the bulk modulus also assumes), from the cell's pressure. The strain energy is roughly what that swelling would take off the solution energy, and hasn't been taken off. A route's highest saddle includes the making of any vacancy, and so is its activation energy in equilibrium, along its easiest direction. Routes and sites that aren't listed aren't compared, and may be lower.", "known_errors": "These solution energies haven't been checked against measurements. Interstitials' barriers in compounds haven't been checked against measurements. In compounds, activation energies were on average 51% off the measured ones, and 9 of 10 were too high. That misses our mark for the values. In tests, a final mesh 1.6 times as dense moved 9 solution energies by 0.03 eV on average (0.9% of their size, and 0.06 eV at most). Cells of twice the size moved 15 solution energies by 0.05 eV on average (1.4% of their size, and 0.19 eV at most). VASP in our DFT code's place moved 9 solution energies by 0.01 eV on average (0.3% of their size, and 0.03 eV at most).", "host": {"name": "TiSi", "structure": "FeB type", "space_group": "Pnma (62)", "r²SCAN lattice constants, Å": [6.507, 3.631, 4.99], "r²SCAN bulk modulus, GPa": 155, "supercell": "96 sites, at least 11.91 Å from their images", "formation energy, eV per atom": {"r²SCAN": -0.81, "PBEsol": -0.85, "RPBE": -0.74, "optB86b-vdW": -0.77}, "r²SCAN mean Bader charges, e": {"Ti": 1.26, "Si": -1.26}, "r²SCAN chemical potentials, in eV from the pure elements'": {"Ti-rich": {"Ti": 0.0, "Si": -1.61}, "Si-rich": {"Ti": -1.61, "Si": 0.0}}}, "sites": {"on the Ti site": {"solution energy, eV": {"against pure Ti": {"r²SCAN": 3.36, "PBEsol": 3.22, "RPBE": 3.06, "optB86b-vdW": 3.17}, "Ti-rich": {"r²SCAN": 3.36, "PBEsol": 3.22, "RPBE": 3.06, "optB86b-vdW": 3.17}, "Si-rich": {"r²SCAN": 1.75, "PBEsol": 1.51, "RPBE": 1.58, "optB86b-vdW": 1.63}}, "agreement": "r²SCAN, PBEsol, RPBE and optB86b-vdW put its value against pure Ti from 3.06 to 3.36 eV, a spread of 9% of r²SCAN's value.", "in r²SCAN": {"guest's nearest atoms' distances, Å": {"Si": [2.44, 2.57, 2.59, 2.67, 2.69, 2.84, 2.86], "Ti": [3.01, 3.03, 3.15, 3.16]}, "guest's Bader charge, e": 0.37, "guest's Bader volume, Å³": 12.9, "guest's moment, μB": 0.0, "relaxation volume, Å³": 1.9, "those distances in the perfect crystal, Å": {"Si": [2.56, 2.57, 2.57, 2.57, 2.57, 2.72, 2.76], "Ti": [3.19, 3.19, 3.23, 3.23, 3.23, 3.23]}, "guest's distance from the site, Å": 0.23, "largest move of a host atom, Å": 0.09, "strain energy of the fixed cell, eV": 0.0, "atoms around the guest (x y z from it, Å)": "Si -0.74 0.01 -2.32; Si -1.28 -1.81 1.31; Si -1.27 1.83 1.31; Si 1.97 -1.79 0.24; Si 1.96 1.82 0.24; Si 2.57 0.02 -1.21; Si -0.71 0.02 2.77; Ti -2.15 -1.80 -1.11; Ti -2.15 1.82 -1.11; Ti 1.12 -1.80 -2.32; Ti 1.12 1.83 -2.32; Ti 1.11 -1.81 2.66; Ti -3.12 0.02 1.39; Ti 1.11 1.84 2.66"}}, "on the Si site": {"solution energy, eV": {"against pure Si": {"r²SCAN": 1.11, "PBEsol": 1.26, "RPBE": 1.11, "optB86b-vdW": 1.13}, "Ti-rich": {"r²SCAN": -0.5, "PBEsol": -0.45, "RPBE": -0.36, "optB86b-vdW": -0.42}, "Si-rich": {"r²SCAN": 1.11, "PBEsol": 1.26, "RPBE": 1.11, "optB86b-vdW": 1.13}}, "agreement": "r²SCAN, PBEsol, RPBE and optB86b-vdW put its value against pure Si from 1.11 to 1.26 eV, a spread of 14% of r²SCAN's value.", "in r²SCAN": {"guest's nearest atoms' distances, Å": {"Si": [2.37, 2.37], "Ti": [2.6, 2.61, 2.61, 2.62, 2.62, 2.78, 2.81]}, "guest's Bader charge, e": -0.95, "guest's Bader volume, Å³": 17.0, "guest's moment, μB": 0.0, "relaxation volume, Å³": 2.7, "those distances in the perfect crystal, Å": {"Si": [2.39, 2.39], "Ti": [2.56, 2.57, 2.57, 2.57, 2.57, 2.72, 2.76]}, "guest's distance from the site, Å": 0.03, "largest move of a host atom, Å": 0.06, "strain energy of the fixed cell, eV": 0.0, "atoms around the guest (x y z from it, Å)": "Si -0.56 1.79 1.45; Si -0.56 -1.80 1.45; Ti 0.88 0.00 -2.44; Ti -1.45 1.85 -1.12; Ti -1.45 -1.85 -1.12; Ti 1.85 1.85 0.12; Ti 1.85 -1.85 0.12; Ti 0.86 0.00 2.65; Ti -2.43 0.00 1.41; Si -3.22 0.00 -1.01; Si 3.22 0.00 -1.01"}}, "added, as an interstitial": {"solution energy, eV": {"r²SCAN": 3.77, "PBEsol": 3.63, "RPBE": 3.71, "optB86b-vdW": 3.65}, "agreement": "r²SCAN, PBEsol, RPBE and optB86b-vdW put it from 3.63 to 3.77 eV, a spread of 4% of r²SCAN's value.", "in r²SCAN": {"form": "The guest lies off the sites, 2.04 Å from the nearest.", "guest's nearest atoms' distances, Å": {"Ti": [2.33, 2.33, 2.33, 2.35], "Si": [2.34, 2.39, 2.45, 2.45]}, "guest's Bader charge, e": -0.69, "guest's Bader volume, Å³": 13.0, "guest's moment, μB": 0.0, "relaxation volume, Å³": 17.2, "atoms around the guest (x y z from it, Å)": "Ti 0.37 -2.09 -0.97; Ti 0.37 2.09 -0.97; Ti -2.28 0.00 0.48; Si -1.19 0.00 -2.02; Ti 1.49 0.00 1.81; Si 2.18 0.00 -0.97; Si -0.55 -1.83 1.53; Si -0.55 1.83 1.53; Si -1.13 0.00 3.00; Si 2.73 -1.85 0.48; Si 2.73 1.85 0.48", "strain energy of the fixed cell, eV": 0.1}}}, "compared": {"Ti-rich": {"lowest of these sites": {"r²SCAN": "Si site", "PBEsol": "Si site", "RPBE": "Si site", "optB86b-vdW": "Si site"}, "each route's highest saddle over the guest on its lowest site, eV": {"as an interstitial": {"r²SCAN": 6.36, "PBEsol": 6.17, "RPBE": 5.99, "optB86b-vdW": 6.05}, "by Si vacancies": {"r²SCAN": 4.26, "PBEsol": 4.25, "RPBE": 3.85, "optB86b-vdW": 4.11}}, "lowest of these routes": {"r²SCAN": "by Si vacancies", "PBEsol": "by Si vacancies", "RPBE": "by Si vacancies", "optB86b-vdW": "by Si vacancies"}}, "Si-rich": {"lowest of these sites": {"r²SCAN": "Si site", "PBEsol": "Si site", "RPBE": "Si site", "optB86b-vdW": "Si site"}, "each route's highest saddle over the guest on its lowest site, eV": {"as an interstitial": {"r²SCAN": 4.75, "PBEsol": 4.46, "RPBE": 4.51, "optB86b-vdW": 4.51}, "by Si vacancies": {"r²SCAN": 5.87, "PBEsol": 5.96, "RPBE": 5.33, "optB86b-vdW": 5.65}}, "lowest of these routes": {"r²SCAN": "as an interstitial", "PBEsol": "as an interstitial", "RPBE": "as an interstitial", "optB86b-vdW": "as an interstitial"}}}, "run_times": ["r²SCAN relaxation of the perfect supercell, in our DFT code (96 atoms): 67 s on 16 vCPUs (AMD EPYC).", "r²SCAN single points at the full cutoff, on the fine mesh with a search for lower electronic states, and on the coarse mesh, in our DFT code, 6 runs (96 to 97 atoms): 22 to 29 s each on one H100.", "single points in PBEsol, RPBE, optB86b-vdW, in our DFT code, 4 runs (96 to 97 atoms): 9 to 20 s each on one H100.", "relaxations of a reference crystal or molecule in each functional, in our DFT code, 8 runs (2 to 8 atoms): 5 to 53 s each on 8 vCPUs (AMD EPYC).", "a search for single sites' forms with the learned potential PET-MAD-S 1.6, which only proposes structures, 2 runs (96 atoms): 50 to 58 s each on 4 vCPUs (Intel Xeon).", "r²SCAN relaxations of one site, in our DFT code, 2 runs (96 atoms): 60 to 85 s each on 8 vCPUs (Intel Xeon 6975P-C).", "a search for forms and paths with the learned potential PET-MAD-S 1.6, which only proposes structures, 2 runs (97 atoms): 740 to 867 s each on 8 vCPUs (AMD EPYC, Intel Xeon).", "a stretch of the search for the lowest path, which is many r²SCAN relaxations and elastic bands, in our DFT code (97 atoms): 118 s on one H100."]}